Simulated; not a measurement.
{"formula": "Ti7MoN8", "space_group": "Fm-3m", "property": "core-level shift in X-ray photoemission", "of": {"line": "N 1s", "reference": "TiN, in space group 225"}, "method": {"name": "r²SCAN without spin–orbit coupling, with a core electron lifted to the Fermi level on one atom in a supercell of 64 atoms, and the valence electrons relaxed (ΔSCF). Our own script subtracts the reference crystal's result", "program": "VASP 6.6.1", "known_error": "In our tests on 43 lines of metals it missed the measured shifts by 0.3 eV on average, and Pd's and Pt's in intermetallics were about 0.6 too high."}, "notes": ["The sites of N are numbered as the structure lists them, and a value without a site is the mean over its atoms.", "A positive shift is a higher binding energy than the reference's. The initial-state part is from the level's depth in the ground state, and the screening part is positive where the hole is screened less well than in the reference. Satellites, vibrations and surfaces are left out.", "The level's depth is from the crystal's own cell, and the screening part from two runs of the supercell with the same settings, with the hole and without. There the hole's atom is a species of its own, and the others may have softer PAW files.", "The reference was calculated at its measured structure."], "values": {"binding_energy_from_the_fermi_level_eV": 397.28, "binding_energy_shift_eV": 0.11, "initial_state_part_eV": 0.12, "screening_part_eV": 0.0, "binding_energy_from_the_fermi_level_by_site_eV": {"N1": 397.19, "N2": 397.31}, "binding_energy_shift_by_site_eV": {"N1": 0.02, "N2": 0.14}, "initial_state_part_by_site_eV": {"N1": 0.02, "N2": 0.15}, "screening_part_by_site_eV": {"N1": 0.0, "N2": -0.01}, "counted_from": "the Fermi level", "reference_counted_from": "the Fermi level"}, "structure": {"cell": {"a": 8.484}, "sites": [["Ti", "4a", 0, 0, 0], ["Ti", "24d", 0, 0.25, 0.25], ["Mo", "4b", 0.5, 0.5, 0.5], ["N", "8c", 0.25, 0.25, 0.25], ["N", "24e", 0.2448, 0, 0]], "relaxed_in": "r²SCAN", "starting_structure": "an ordered model of a disordered alloy, made by putting other elements into a structure from the Materials Project or the Crystallography Open Database and relaxing it with the learned potential PET-OMat"}, "ground_state": {"method": "r²SCAN", "program": "our DFT code", "energy_above_hull_meV_per_atom": 29, "magnetic_order": "none"}, "run_times": {"this_property": ["VASP, r²SCAN ground state with its core levels, 2 runs: 46 s (2 atoms, 22×22×22 k-mesh) and 2.6 min (16 atoms, 9×9×9 k-mesh) on 16 vCPUs (AMD EPYC).", "VASP, r²SCAN ΔSCF core-level binding energy from a ground state and a core-hole run, 3 runs: from 6.1 min (54 atoms, 4×4×4 k-mesh) to 29 min (64 atoms, 54 k-points) on 16 vCPUs, summing to 42 min.", "Together these used 12 vCPU-hours.", "Its runs, timed or not, include those on its reference."]}}